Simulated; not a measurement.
{"formula": "MgPd4GaAl2", "space_group": "R-3m", "property": "relaxed structure and formation energy", "method": {"name": "r²SCAN", "program": "dft", "known_error": "On alloys and other crystals with few anions or none in our tests, it missed measured formation enthalpies by 0.05 eV per atom and volumes by 1.5% on average. Its competing phases and elements may have used any of our builds. Put on one zero, their energies agreed within 0.13 meV per atom in nine of ten, but about one magnetic run in fifty ended in another state."}, "notes": ["A learned potential took the relaxation's first steps, and DFT finished it. No distortion of lower symmetry was looked for, except any that an order of spins or orbitals brings, so the crystal may be unstable against one.", "The hull is built from a list of measured and predicted phases of these elements, in the same method. Most of those were relaxed by a learned potential and then loosely by DFT, which in a few left the potential's cell as it was.", "In our tests the cohesive energies of 22 transition metals missed by 0.4 eV per atom on average, and a compound carries its elements' errors in proportion.", "The states at the Fermi level are averaged over about 0.1 eV.", "A label such as Pd1 counts that element's sites, in the structure's order.", "Our list of phases has no other structure of this formula, so none was compared."], "structure": {"cell": {"a": 4.358, "c": 21.284}, "sites": [["Mg", "3a", 0, 0, 0], ["Pd", "6c", 0, 0, 0.1278], ["Pd", "6c", 0, 0, 0.3786], ["Ga", "3b", 0, 0, 0.5], ["Al", "6c", 0, 0, 0.2517]], "relaxed_in": "r²SCAN", "before_relaxation": {"source": "a calculated one from the Alexandria database", "space_group": "R-3m", "cell": {"a": 4.401, "c": 21.427}, "sites": [["Mg", "3a", 0, 0, 0], ["Pd", "6c", 0, 0, 0.1282], ["Pd", "6c", 0, 0, 0.3787], ["Ga", "3b", 0, 0, 0.5], ["Al", "6c", 0, 0, 0.2529]]}}, "values": {"formation_energy_eV_per_atom": -0.789, "energy_above_hull_meV_per_atom": 29, "cohesive_energy_eV_per_atom": 4.31, "band_gap_eV": 0.0, "states_at_fermi_level_per_eV_per_atom": 0.3, "unenhanced_sommerfeld_coefficient_mJ_per_K2_per_mol_of_atoms": 0.7, "density_g_per_cm3": 8.17, "volume_Å3_per_atom": 14.58, "magnetic_order": "none", "dimensions_of_bonding": 3, "is_polar": false, "nearest_neighbours_Å": {"Pd–Ga": 2.58, "Pd–Al": 2.63, "Mg–Pd": 2.69}, "neighbours": {"Mg": "8 Pd (6 at 2.69 and 2 at 2.72 Å) and 6 Al at 3.06 Å", "Pd1": "4 Al (1 at 2.64 and 3 at 2.70 Å), 3 Ga at 2.65 Å, 1 Mg at 2.72 Å and 6 Pd (3 at 3.01 and 3 at 3.07 Å)", "Pd2": "1 Ga at 2.58 Å, 4 Al (3 at 2.63 and 1 at 2.70 Å), 3 Mg at 2.69 Å and 3 Pd at 3.07 Å", "Ga": "8 Pd (2 at 2.58 and 6 at 2.65 Å) and 6 Al at 3.10 Å", "Al": "8 Pd (3 at 2.63, 1 at 2.64 and 4 at 2.70 Å), 3 Mg at 3.06 Å and 3 Ga at 3.10 Å"}, "lowest_mixture_of_other_formulas": [{"formula": "PdAl", "space_group": "P2_13", "share_of_atoms": 0.5, "formation_energy_eV_per_atom": -0.926, "structure_is_from": "the Materials Project"}, {"formula": "MgPd2Ga", "space_group": "Fm-3m", "share_of_atoms": 0.5, "formation_energy_eV_per_atom": -0.71, "structure_is_from": "the Materials Project"}], "energy_above_that_mixture_meV_per_atom": 29}, "notes_on_the_results": {"notes": ["The formation energy is relative to hcp Mg, fcc Pd (ferromagnetic in r²SCAN, unlike the real metal; the moments lower that metal by about 10 meV per Pd atom), α-Ga and fcc Al.", "No lower state came from starting with parallel spins."]}, "run_times": {"relaxation_and_ground_state": ["The learned potential PET-MAD, first guess at the structure, which DFT may not use (8 atoms): 13 s on 4 vCPUs (Intel Xeon).", "r²SCAN single point, 5 runs (8 atoms): from 7 s (256 k-points, light settings) to 16 s (864 k-points) on 4 vCPUs (AMD EPYC), summing to 54 s.", "r²SCAN relaxation (8 atoms, 392 k-points, 6 steps): 8 s on 16 vCPUs (AMD EPYC).", "r²SCAN single point with band energies (8 atoms, 500 k-points, bands at 213 k-points): 7 s on 16 vCPUs (AMD EPYC).", "Together these used 8.5 vCPU-minutes."]}}